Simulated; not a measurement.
{"formula": "La3Ga3Al2SnO14", "space_group": "P321", "property": "band gap under pressure", "method": {"name": "r²SCAN, from cells of slightly less and more volume with the shape and atoms relaxed, at 0 K", "program": "dft", "known_error": "In our tests of r²SCAN on nine mostly stiff crystals without moments, the gap's dE/d ln V was on average 1.0 eV from the measured one and its dE/dP 7 meV per GPa, though a soft crystal's error per GPa can be many times that."}, "notes": ["The slopes leave out spin–orbit coupling, which can change them.", "The remaining notes are on the crystal's structure and ground state.", "The gap in r²SCAN is typically 20 to 30% too narrow, by our tests."], "structure": {"cell": {"a": 8.248, "c": 5.129}, "sites": [["La", "3e", 0.4299, 0, 0], ["Ga", "3f", 0.7525, 0, 0.5], ["Al", "2d", "1/3", "2/3", 0.4638], ["Sn", "1a", 0, 0, 0], ["O", "2d", "1/3", "2/3", 0.8024], ["O", "6g", 0.0857, 0.2286, 0.7603], ["O", "6g", 0.1529, 0.6877, 0.3126]], "relaxed_in": "r²SCAN", "starting_structure": "a calculated one from the Materials Project"}, "values": {"gap_slope_with_pressure_meV_per_GPa": 45.6, "gap_slope_with_log_volume_eV": -6.28, "least_direct_gap_slope_with_log_volume_eV": -5.5, "hydrostatic_bulk_modulus_GPa": 138}, "ground_state": {"method": "r²SCAN", "program": "dft", "energy_above_hull_meV_per_atom": 17, "band_gap_eV": 4.49, "band_gap_with_spin_orbit_eV": 4.47, "magnetic_order": "none"}, "notes_on_the_results": {"notes": ["With 2% less and more volume (steps of 0.02 in ln V), and the shape and atoms relaxed, the pressure changes by +2.87 and −2.64 GPa, which is a bulk modulus of 138 GPa. Each 1% of volume changes a by 0.40% and c by 0.21%.", "The r²SCAN gap changes by +124 meV when squeezed and by −127 meV when stretched, so dE/d ln V is −6.28 eV and dE/dP is 45.6 meV per GPa.", "The least direct gap changes by +108 meV when squeezed and by −112 meV when stretched, so its dE/d ln V is −5.50 eV and its dE/dP is 40.0 meV per GPa."]}, "run_times": {"this_property": ["r²SCAN relaxation in a fixed cell, 5 runs (23 atoms, 180 k-points): from 16 s (1 step) to 36 s (5 steps) on 16 vCPUs (AMD EPYC), summing to 2.1 min.", "r²SCAN single point with band energies, 3 runs (23 atoms, 36 k-points, bands at 16 k-points): 22 to 25 s each on 4 vCPUs (AMD EPYC), summing to 70 s.", "Together these used 38 vCPU-minutes."]}}